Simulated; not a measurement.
{"formula": "KGdBeF6", "space_group": "P2_1/m", "property": "refractive index and optical absorption", "method": {"name": "r²SCAN by independent particles, moved to HSE06's gap, without excitons, local fields, phonons or spin–orbit coupling", "program": "dft", "known_error": "We have no test on magnets, and in our tests on 54 other crystals with direct gaps over 1.2 eV, it missed the refractive index measured below the gap by 3% on average."}, "notes": ["In a magnet one shift for all transitions is crude, and those within an ion's own shell, which colour many such crystals, are missing. r²SCAN misplaces the f levels of Gd, so the transitions from or to them are unreliable.", "The onsets rest on HSE06's gap, which is too narrow in such halides, and leave out excitons, which lower a real edge and so take back part of that error. In our tests on five, that gap lay from 1.5 eV under the measured edge of absorption to 0.3 above it.", "Coordinates of k are in the reciprocal axes of the conventional cell.", "The remaining notes are on the crystal's structure and ground state.", "The gap of a halide in r²SCAN is typically 25 to 35% too narrow, by our tests.", "r²SCAN can choose the wrong magnetic order, or give one to a crystal that really has none."], "caution": "The crystal's structure or ground state is in some doubt; see the notes after the results.", "values": {"refractive_index_at_long_wavelengths": 1.43, "electronic_permittivity": 2.06, "refractive_index_at_589_nm": 1.44, "refractive_index_at_589_nm_by_polarisation": {"at 55° from a": 1.43, "at 33° from c": 1.44, "along b": 1.45}, "birefringence_at_long_wavelengths": 0.012, "birefringence_at_589_nm": 0.013, "abbe_number": 130, "onset_of_direct_absorption_at_1_per_μm_eV": 9.86, "onset_above_band_gap_eV": 0.26, "onset_of_direct_absorption_at_10_per_μm_eV": 10.02, "direct_absorption_at_589_nm_per_μm": 0, "efficiency_of_an_ideal_solar_cell_0.5_μm_thick_by_direct_absorption_percent": 0.0}, "structure": {"cell": {"a": 6.316, "b": 5.923, "c": 7.03, "beta": 112.61}, "sites": [["K", "2e", 0.0693, 0.25, 0.2082], ["Gd", "2e", 0.3849, 0.25, 0.8193], ["Be", "2e", 0.7644, 0.25, 0.5324], ["F", "2e", 0.5439, 0.25, 0.5739], ["F", "2e", 0.9792, 0.25, 0.7379], ["F", "4f", 0.2266, 0.5405, 0.5965], ["F", "4f", 0.3151, 0.5023, 0.0383]], "relaxed_in": "r²SCAN", "starting_structure": "a guess, made by putting other elements into another crystal's structure, and relaxing or resizing it with learned potentials"}, "ground_state": {"method": "r²SCAN", "program": "dft", "energy_above_hull_meV_per_atom": 0, "magnetic_order": "ferromagnetic", "kind_of_order_is_decided_in_this_method": false}, "notes_on_the_results": {"notes": ["Every transition is moved up by 2.93 eV, which makes the least direct gap 9.73 eV, as in HSE06. The band gap in HSE06 is 9.59 eV, and without phonons nothing is absorbed between the two.", "The transition across r²SCAN's least direct gap, at the zone-boundary point k = (0.5, 0, −0.5), is forbidden or nearly so: its Kane energy 2|p|²/m is under 0.01 eV. The first transition at that point whose mean Kane energy is 1 eV or more lies 2.81 eV higher.", "The polarisations' onsets lie close together: their spread, from where one reaches 1 per μm to where all do, is 0.07 eV.", "Up to 17 eV, the mean ε₂, smoothed by 0.1 eV, has peaks of 0.41 at 10.2 eV, 0.67 at 11.6 eV, 1.8 at 12.9 eV and 2.5 at 14.3 eV.", "The remaining notes are on the crystal's structure and ground state.", "The magnetic order is undecided, since the lowest states are too close to rank with confidence.", "The gap depends on the order: in r²SCAN and on the same k-points, another state, with opposed spins and no net moment, has a gap that is 0.09 eV wider."]}, "run_times": {"this_property": ["HSE06 single point with band energies (18 atoms, 24 k-points, bands at 5 k-points, spin-polarised): 59 s on 16 vCPUs (Intel Xeon).", "r²SCAN single point with independent-particle optics (18 atoms, 160 k-points, 163 bands, k·p interpolation between the k-points, spin-polarised): 67 s on 16 vCPUs (Intel Xeon).", "r²SCAN single point with independent-particle optics (18 atoms, 160 k-points, 1 k-point for the optics, 64 empty bands, spin-polarised): 35 s on 16 vCPUs (AMD EPYC).", "Together these used 43 vCPU-minutes."]}}